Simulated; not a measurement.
{"formula": "Ge3SeS2", "space_group": "P2_1/m", "property": "point defect", "of": {"defect": "S on Se's site"}, "method": {"name": "r²SCAN+rVV10 supercell at one k-point, searched from several starting structures in PBEsol, corrected for its size, and set against HSE06's band edges", "program": "VASP 6.6.1, with our DFT code for the band edges and the permittivity, and pydefect 0.10.1 for the correction"}, "notes": ["Charges from +2 to −2 were calculated, in a supercell of 72 atoms whose images lie 11.6 Å apart. There, at one mean-value k-point, away from Γ, VASP relaxed 15 defect structures with PBEsol, and then, with r²SCAN+rVV10, the best at each charge that the defect held. A relaxation stops, often at its first step in the second functional, once it is predicted to gain under 4 meV more in the first or 8 meV in the second, and that gain is counted. One that runs out of steps may have up to 50 meV left. The size correction (after Kumagai and Oba) uses a static permittivity of 18 to 32 by axis.", "An electron that might trap itself beside it wasn't sought. Only the nearest neighbours are listed, so longer bonds may be left out."], "caution": "Some of these results are doubtful; see the notes after them.", "structure": {"cell": {"a": 5.785, "b": 3.664, "c": 12.435, "beta": 98.87}, "sites": [["Ge", "2e", 0.1215, 0.25, 0.1519], ["Ge", "2e", 0.255, 0.25, 0.4931], ["Ge", "2e", 0.3393, 0.25, 0.8312], ["Se", "2e", 0.5227, 0.25, 0.2841], ["S", "2e", 0.7333, 0.25, 0.9491], ["S", "2e", 0.9478, 0.25, 0.6117]], "relaxed_in": "r²SCAN+rVV10", "starting_structure": "a calculated one from the Alexandria database"}, "values": {"host_band_gap_eV": 0.9, "stable_charges": [0], "transition_levels": [], "formation_energy_with_fermi_level_at_valence_band_top_eV": {"0": -0.02}, "formation_energy_with_fermi_level_in_mid_gap_eV": -0.02, "growth_for_these_energies": {"favours_the_defect": "most", "chemical_potentials_from_elements_at_0_K_eV": {"S": -0.6, "Se": -0.48}, "in_equilibrium_with": ["the phases into which the crystal would decompose, in its place", "elemental Ge", "solid GeS₂ from the Materials Project", "solid GeSe from Alexandria"]}}, "ground_state": {"method": "r²SCAN+rVV10", "program": "our DFT code", "energy_above_hull_meV_per_atom": 64, "magnetic_order": "none"}, "notes_on_the_results": {"notes": ["Aligned by the mean electrostatic potential, HSE06's valence-band top lies 0.14 eV below r²SCAN+rVV10's, and its conduction-band bottom 0.19 eV above r²SCAN+rVV10's, whose gap is 0.57 eV with the supercell's settings. Unless it is said below, a deep level stays put while those edges move, so its depth changes by that edge's shift.", "The defect is neutral at every Fermi level, with no level in the gap.", "At a charge of 0, it has 3 Ge at 2.40 to 2.51 Å, where Se had 3 Ge at 2.53 to 2.63 Å.", "These energies put the crystal 64 meV per atom above its competing phases of other formulas, so it is taken as level with them, which narrows the chemical potentials' range or fixes them.", "No growth is in equilibrium with so unstable a crystal. Its own atoms' chemical potentials are on average 0.06 eV higher than those that are used, and one element's may be many times that, which would shift the formation energies, but not the levels. When neutral it costs about nothing, so it mixes freely with the host.", "The remaining notes are on the crystal's structure and ground state.", "At its size, the gap in r²SCAN+rVV10 is typically 20 to 40% too narrow, by our tests, and can be under half the real one."], "on_the_method": {"known_error": "This sort of defect wasn't checked systematically, but donors' levels deeper than 0.1 eV were 0.4 eV from measured ones on average, and anion vacancies' 0.6 eV; formation energies were 0.5 eV off for Schottky and Frenkel pairs, nearly all in halides, and a like calculation of neutral oxygen vacancies was 0.8 eV off."}}, "run_times": {"this_property": ["Our DFT code, r²SCAN single point, 2 runs (12 atoms): 9 s (40 k-points) and 20 s (144 k-points) on 4 vCPUs (AMD EPYC).", "Our DFT code, r²SCAN single point with band energies (12 atoms, 100 k-points, bands at 148 k-points): 15 s on 16 vCPUs (AMD EPYC).", "Our DFT code, r²SCAN single point with band energies, 2 runs (12 atoms, 100 k-points): 17 s (bands at 22 k-points) and 17 s (bands at 30 k-points) on 4 vCPUs (AMD EPYC).", "Our DFT code, HSE06 single point with band energies (12 atoms, 70 k-points, bands at 6 k-points): 3.4 min on 16 vCPUs (AMD EPYC).", "Our DFT code, r²SCAN single point with band energies (12 atoms, 70 k-points, bands at 4 k-points): 19 s on 4 vCPUs (AMD EPYC).", "Our DFT code, r²SCAN DFPT Γ-point phonons, permittivity and Born charges with their ground state (12 atoms, 100 k-points, further k-points of its own for the field's response): 1.7 min on 16 vCPUs (AMD EPYC).", "pydefect, finite-size charge corrections, 12 runs: 2 to 3 s each on 4 vCPUs (AMD EPYC), summing to 34 s.", "Its runs, timed or not, include those on the perfect crystal, and any on an element, but not those behind its hull of competing phases."]}}